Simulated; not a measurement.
{"formula": "Zn2SnO4", "space_group": "P4_122", "property": "quasiparticle band gap", "method": {"name": "G₀W₀ from r²SCAN with the DFT code's correction for the incomplete basis and the self-energy's off-diagonal terms, without phonons or spin–orbit coupling, but for the values that name the coupling", "program": "The DFT code, with the basis correction and the off-diagonal terms from", "known_error": "In our tests on 8 compounds of Zn, G₀W₀ from r²SCAN with the basis correction and the self-energy's diagonal alone missed 4 measured band gaps by 0.3 eV on average (by 11% in the median) and by 0.6 at worst, and was too wide in 3 and too narrow in 1. It lay from 0.13 eV below to 1.20 eV above the 4 measured optical gaps, which excitons can lower, and differed from them by 18% in the median. Spin–orbit coupling was included in those tests. This record also has the off-diagonal terms, which usually narrow the gaps of Zn's oxides. With them and with spin–orbit coupling, in 3 compounds of Zn, G₀W₀ from r²SCAN missed 3 measured band gaps by 0.2 eV on average (by 9% in the median) and by 0.3 at worst, and was too wide in 2 and too narrow in 1."}, "notes": ["For the gap with spin–orbit coupling, each band edge is moved as the coupling moves it in r²SCAN.", "Excitons absorb light below this gap: by some tens of meV in a covalent semiconductor, by up to several tenths of an eV in an oxide, and by 1 to 4 eV where molecular ions or separate groups, such as NO₂⁻ or VO₄³⁻, hold them."], "caution": "Some of these results are doubtful; see the notes after them.", "structure": {"cell": {"a": 6.133, "c": 8.616}, "sites": [["Zn", "4a", 0, 0.2248, 0], ["Zn", "4c", 0.2539, 0.2539, 0.375], ["Sn", "4b", 0.5, 0.2339, 0], ["O", "8d", 0.0103, 0.2553, 0.756], ["O", "8d", 0.2574, 0.4775, 0.9901]], "relaxed_in": "r²SCAN", "starting_structure": "a calculated one from the Alexandria database"}, "values": {"band_gap_eV": 3.89, "gap_type": "direct, or nearly so", "valence_top_at": "Γ", "conduction_bottom_at": "Γ", "least_direct_gap_eV": 3.89, "numerical_error_eV": 0.25, "quasiparticle_weight_at_valence_top": 0.77, "quasiparticle_weight_at_conduction_bottom": 0.84, "gap_between_the_same_states_in_r²SCAN_eV": 2.02, "gap_between_the_same_states_with_bare_exchange_eV": 12.2, "band_gap_with_spin_orbit_eV": 3.89, "least_direct_gap_with_spin_orbit_eV": 3.89}, "ground_state": {"method": "r²SCAN", "program": "dft", "energy_above_hull_meV_per_atom": 8, "band_gap_eV": 2.01, "band_gap_with_spin_orbit_eV": 2.01, "magnetic_order": "none"}, "notes_on_the_results": {"notes": ["Other k-points, in another valley or along a flat band, lie so near an edge in energy that whether the gap is direct is too close to tell.", "On 18 k-points, with the screening and the empty bands cut off at 100 eV, G₀W₀'s gap is an unconverged 3.48 eV between the two states that form the edges with the basis correction, but before the bands mix. Extrapolating the mesh, from 8 and 18 points, changes that by +0.01 eV. The DFT code's own correction for the incomplete basis, taken from two further runs on that finer mesh, one without it and one with it and with the program's own choice of bands and screening cutoff, changes it by +0.52 eV. The self-energy's off-diagonal terms, which let the bands mix, are from one more run on that mesh, and change the gap by −0.12 eV. The numerical error is about ±0.25 eV, mostly from the basis. The basis's share of that error isn't measured for this crystal, but is taken as 40% of the correction, and at least 0.25 eV. That of the mixing isn't estimated, and is left out.", "Where r²SCAN mixes Zn's filled 3d levels into the valence top, the off-diagonal terms can undo part of that and raise the top, though no second code has checked by how much.", "The weights Z, the gaps between the same states and any remark on the bands' order are for the states before they mix.", "The compact d levels of Zn converge very slowly with the basis in GW, so where they form a band edge, the gap rests on the DFT code's correction for that basis, and may be off by a few tenths of an eV. Its accuracy isn't established for Zn, where the error may be larger.", "Spin–orbit coupling changes r²SCAN's gap by under 0.02 eV.", "The quasiparticle equation is linearised, but for the off-diagonal terms' effect, which is the difference between its roots with and without them. The weights Z are from the runs without the basis correction.", "The DFT code gives the quasiparticle levels and their correction for the basis, and our own scripts extrapolate them in k-points and interpolate them onto a denser mesh of k-points."]}, "run_times": {"this_property": ["G₀W₀@r²SCAN quasiparticle energies with their ground state (28 atoms, 8 k-points, 860 bands, 100 eV screening cutoff): 6.5 min on 4 vCPUs (Intel Xeon).", "G₀W₀@r²SCAN quasiparticle energies with their ground state (28 atoms, 18 k-points, 860 bands, 100 eV screening cutoff): 10 min on 16 vCPUs (AMD EPYC).", "r²SCAN single point with band energies, 2 runs (28 atoms, 36 k-points): 27 s (bands at 1 k-point) and 33 s (bands at 5 k-points) on 4 vCPUs.", "G₀W₀@r²SCAN quasiparticle energies without the basis correction, with their ground state (28 atoms, 18 k-points, 860 bands, 100 eV screening cutoff): 2.8 min on 4 vCPUs (Intel Xeon).", "G₀W₀@r²SCAN quasiparticle energies with the basis correction, with their ground state (28 atoms, 18 k-points, 568 bands, 100 eV screening cutoff): 2.5 min on 4 vCPUs (Intel Xeon).", "G₀W₀@r²SCAN quasiparticle energies with the basis correction and off-diagonal terms, with their ground state (28 atoms, 18 k-points, 568 bands, 100 eV screening cutoff): 3.3 min on 4 vCPUs (Intel Xeon).", "r²SCAN+SOC single point with band energies (28 atoms, 36 k-points, with a search for the band edges): 7.9 min on 16 vCPUs (AMD EPYC).", "Together these used 6.0 vCPU-hours."]}}